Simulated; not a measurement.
{"formula": "Ca2IrSi2", "space_group": "P4/mbm", "property": "Mössbauer parameters", "of": {"nucleus": "193Ir"}, "method": {"name": "r²SCAN", "program": "dft", "known_error": "These runs use's own PAW data, which differ from the ground state's."}, "notes": ["Spin–orbit coupling is left out, which can move the gradients at and beside Ir. In our tests it moved some heavy elements' by next to nothing, and Bi's in Bi₂Se₃ by over half."], "caution": "The crystal's structure or ground state is in some doubt; see the notes after the results.", "structure": {"cell": {"a": 6.473, "c": 4.623}, "sites": [["Ca", "4g", 0.179, 0.679, 0], ["Ir", "2b", 0, 0, 0.5], ["Si", "4h", 0.3665, 0.8665, 0.5]], "relaxed_in": "r²SCAN", "starting_structure": "a calculated one from the Alexandria database"}, "values": {"sites": {"Ir": {"isomer_shift_mm_per_s": 0.18, "quadrupole_splitting_mm_per_s": 5.95, "Vzz_1e21_V_per_m2": 38.6, "asymmetry": 0, "Vzz_axis": "along c"}}}, "ground_state": {"method": "r²SCAN", "program": "dft", "energy_above_hull_meV_per_atom": 102, "magnetic_order": "none"}, "notes_on_the_results": {"notes": ["The parameters are for atoms at rest. Velocities are for the γ ray of 73 keV. The splitting has the sign of eQVzz, for the ground level's tabulated quadrupole moment Q of +751 mb (Stone, IAEA, INDC(NDS)-0833, 2021).", "By Löwdin's projections in the DFT code, Ir's d orbitals hold 8.10 electrons, and dxy + dx²−y² − (dxz + dyz)/2 − dz² is −0.24, with z along the axis of Vzz. These counts move charge from anions to cations, so they compare only between sites with like neighbours, and to about 0.03 electron. A positive imbalance makes Vzz more positive, but uneven p orbitals, which aren't counted, often outweigh it.", "The isomer shift is against Ir metal, from the density at the nucleus by a straight line that is fitted to the measured shifts of 7 sites. So few sites make the known error itself unsure, and five of them are complex ions, which we calculated in salts of our own choice.", "The remaining notes are on the crystal's structure and ground state.", "Another structure of this formula, one from OQMD in space group C2/m, lies 76 meV per atom below the crystal."]}, "run_times": {"this_property": ["r²SCAN single point with electric field gradients (10 atoms, 1,944 k-points): 1.7 min on 4 vCPUs (Intel Xeon).", "r²SCAN single point with electric field gradients on a coarser k-mesh as a check (10 atoms, 980 k-points): 44 s on 4 vCPUs (Intel Xeon).", "r²SCAN single point (10 atoms, 448 k-points): 10 s on 4 vCPUs (AMD EPYC).", "Together these used 11 vCPU-minutes."]}}